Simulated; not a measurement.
{"formula": "Eu2AsI", "space_group": "R-3m", "property": "orbital make-up of the electronic states", "method": {"name": "r²SCAN+rVV10, with Löwdin's projections of the states", "program": "our DFT code", "known_error": "In our tests on 61 crystals, our DFT code and VASP agreed within 0.05 eV on a centre and 1 point on a share nine times in ten, but another choice of orbitals often changes a share by 10 to 60% of itself, and typically moves a centre by 0.1 eV, or by 0.3 for an early metal's d and 0.7 for a metal's p."}, "notes": ["Our DFT code projects the states on free atoms' orbitals, made orthogonal by Löwdin's method, and our own script averages over energy, so counts and shares are approximate.", "A shell's centre is the mean energy of the middle 80% of its filled states, over all its element's atoms, and its marks are the means around their 10% and 90% points. Its count includes its share of the bonds, so a formally empty shell has one too.", "Energies are from the Fermi level, and states are counted down to −12 eV, or −17 for Eu 5d, As 4s, As 4p and I 5p. A shell may have gaps between its marks, so its centre is a mean and needn't be a level. Weight in a distant band can pull a mark far out, and the centre too.", "Densities of states are of both spins, and are converged to about 5%, except beside narrow peaks and in dips. Those at the Fermi level are averaged over about 0.1 eV, so beside a steep edge they take in its tail.", "Most metals' empty p shells aren't projected on, so their neighbours' counts and shares take in part of that weight.", "The d shell of Eu is wide enough to take in part of the neighbours' states, so its weight in the filled states and at the Fermi level can be too high.", "These states are calculated without spin–orbit coupling, which would split Eu 4f and I 5p.", "The remaining notes are on the crystal's structure and ground state.", "r²SCAN can make the volume of a compound of divalent Eu 5% too small."], "caution": "Some of these results are doubtful; see the notes after them.", "values": {"filled_shells": {"Eu 5d": {"electrons_per_atom": 1.5, "centre_eV": null, "lower_mark_eV": null, "upper_mark_eV": -1.0}, "Eu 4f": {"electrons_per_atom": 6.9, "centre_eV": -0.25, "lower_mark_eV": -0.3, "upper_mark_eV": -0.2}, "As 4s": {"electrons_per_atom": 1.4, "centre_eV": -10.23, "lower_mark_eV": -10.4, "upper_mark_eV": -10.1}, "As 4p": {"electrons_per_atom": 3.9, "centre_eV": -2.17, "lower_mark_eV": -2.8, "upper_mark_eV": -1.7}, "I 5p": {"electrons_per_atom": 5.2, "centre_eV": -5.19, "lower_mark_eV": -5.8, "upper_mark_eV": -4.4}}, "states_at_the_fermi_level_per_eV_per_atom": 0.33, "mean_states_per_eV_per_atom_in_ranges_from_the_fermi_level": {"−1.5 to 0 eV": 2.33, "−0.3 to 0 eV": 9.41, "0 to 0.3 eV": 0.13, "0 to 1.5 eV": 0.32}, "shares_at_the_fermi_level_percent": {"Eu 4f": 90, "Eu 5d": 6, "As 4p": 3, "I 5p": 1}, "states_at_the_fermi_level_per_eV_per_atom_of_its_element": {"Eu 5d": 0.042, "Eu 4f": 0.6, "As 4s": 0.0, "As 4p": 0.036, "I 5p": 0.013}}, "structure": {"cell": {"a": 4.448, "c": 22.652}, "sites": [["Eu", "6c", 0, 0, 0.2647], ["As", "3a", 0, 0, 0], ["I", "3b", 0, 0, 0.5]], "relaxed_in": "r²SCAN+rVV10", "starting_structure": "a calculated one, made by putting other elements into a structure from the Materials Project or the Crystallography Open Database and relaxing it with the learned potential PET-OMat"}, "ground_state": {"method": "r²SCAN+rVV10", "program": "our DFT code", "energy_above_hull_meV_per_atom": 0, "magnetic_order": "ferromagnetic"}, "notes_on_the_results": {"notes": ["Part of Eu 5d lies far down, among the s bands, which pull its lower mark down to −11.4 eV, and can pull its centre too, which comes out at −3.83 eV, so neither is given as a value.", "Averaged over about 0.1 eV, the curve that gives the ranges' means has 0.788 at its own Fermi level, so the figures at the Fermi level depend much on how the states are smeared and sampled.", "Within 1.5 eV of the Fermi level the density of states, per eV and atom and averaged over about 0.1 eV, is highest (14.83) at −0.25 eV. It stays above half of that from −0.38 to −0.12 eV. Unaveraged, it is under 0.002, as in a gap or a very light band, from about −1.52 to −0.52 eV.", "The remaining notes are on the crystal's structure and ground state.", "r²SCAN puts europium's filled 4f states too high, which often closes a gap, and then makes its magnetic order unreliable. In that functional the crystal's electrons nearly fill whole bands, so the real one may well be a semiconductor.", "Spin–orbit coupling takes the ground state's density of states at the Fermi level from 0.33 to 1.04 per eV per atom. So large a change may come from a sharp peak, and is then unreliable.", "r²SCAN+rVV10 can choose the wrong magnetic order in a metal."]}, "run_times": {"this_property": ["Our DFT code, r²SCAN+rVV10 single point with density of states (4 atoms, 9×9×9 k-mesh, 17×17×17 k-mesh for the density of states, spin-polarised): 57 s on 16 vCPUs (Intel Xeon)."]}}